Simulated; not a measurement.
{"formula": "Tl2MnF6", "space_group": "Fm-3m", "property": "magnetocrystalline anisotropy and orbital moments", "method": {"name": "r²SCAN with spin–orbit coupling, in the projected form, by second variation", "program": "dft", "known_error": "On insulators with first-row d³ or high-spin d⁵ ions in our tests, it missed the measured anisotropy by up to 0.35 meV per magnetic atom. On eight of those in the DFT code, second variation missed by up to 0.13 meV, which was half of that crystal's measured value, and gave the wrong sign for one with a tiny anisotropy. r²SCAN has no unique form for spins that can tilt. On 60 random magnets with small cells, in the DFT code but with older PAW data and coarser k-meshes, the spin–orbit part in its multicollinear form, which we trust less, differed from the projected form's by a median of 21%, and had the other sign for 6. In the projected form, second variation came within 10% of self-consistent runs for 56 of the 58 of those that had both."}, "notes": ["The anisotropy is for 0 K, and includes the dipolar energy. We haven't tested the orbital moments against measurements.", "The remaining notes are on the crystal's structure and ground state.", "In our tests on five chlorides and bromides, the gap in r²SCAN with a U was up to 1.5 eV too narrow. We have tested no fluoride, whose gap may be several eV too narrow.", "r²SCAN+U can choose the wrong magnetic order, or give one to a crystal that really has none."], "caution": "Some of these results are doubtful; see the notes after them.", "structure": {"cell": {"a": 8.488}, "sites": [["Tl", "8c", 0.25, 0.25, 0.25], ["Mn", "4a", 0, 0, 0], ["F", "24e", 0.2137, 0, 0]], "relaxed_in": "r²SCAN+U (U = 1.7 eV on Mn)", "starting_structure": "a calculated one, made by putting other elements into a structure from the Materials Project or the Crystallography Open Database and relaxing it with the learned potential PET-OMat"}, "values": {"anisotropy_constant_MJ_per_m3": -0.0094, "anisotropy_energy_meV_per_magnetic_atom": -0.0089, "easy_plane_at_right_angles_to": "c", "direction_is_clear_of_the_known_error": false, "orbital_moments_μB": {"spins along c": {"Mn": -0.016}, "spins along a": {"Mn": -0.016}}}, "ground_state": {"method": "r²SCAN+U", "program": "dft", "energy_above_hull_meV_per_atom": 6, "magnetic_order": "antiferromagnetic"}, "notes_on_the_results": {"notes": ["In the calculated order, spins are opposed in 2/3 of the Mn–Mn pairs at 6.00 Å and in none at 8.49 Å. The real crystal's pattern can be another.", "Spin–orbit coupling is added to the collinear state by second variation. In r²SCAN the spin moments within atomic spheres are Mn ±2.43, F ±0.03 μB. This calculation leaves out the U, so its moments and gap differ from the ground state's. Without spin–orbit coupling, and on a rough k-mesh, the gap is about 2.9 eV.", "The spins come out lying in the plane at right angles to c. Along c they cost 0.0089 meV per magnetic atom more, so K = −0.0094 MJ/m³. K is less than semilocal functionals usually miss by in an insulator, so which direction is easier isn't settled. The order has less symmetry than the crystal, and this is for the domain whose spins are reversed by the shortest step along [011] and kept by that along [110].", "In meV per magnetic atom, the energy along a less that along c is made of +0.0010 from spin–orbit coupling in second variation and −0.0100 from the dipolar fields between the atoms (without a sample's shape). Half the change in each element's spin–orbit energy is Tl +0.0009, Mn +0.0003, F −0.0002. That splits what two elements cause together equally between them, and would add up to the first part if second order were exact.", "Orbital moments are means over a site's atoms, projected on orthogonalised (Löwdin) atomic orbitals, in second variation, and positive where parallel to the atom's spin.", "The dipolar part is summed over the spin density of the run without spin–orbit coupling. It leaves out each atom's field on itself, taking an atom to be all the points that lie nearest to it.", "In its projected form, r²SCAN sees the spin density only along the direction that is being tested, so a tilt of the spins away from that direction has no exchange field.", "The finest k-mesh has 256 points, with a smearing of 0.05 eV. The directions are compared by their free energies at that smearing. The PAW data and the cutoff, of 627 eV, are the defaults of the DFT code.", "The remaining notes are on the crystal's structure and ground state.", "The crystal lies 6 meV per atom above another structure of this formula, one from our own calculations in space group P-3m1."]}, "run_times": {"this_property": ["r²SCAN single point (18 atoms, 32 k-points, spin-polarised): 15 s on 4 vCPUs (Intel Xeon).", "NumPy and SciPy, dipolar sum over the spin density: 13 s on 4 vCPUs (Intel Xeon).", "r²SCAN single point with force-theorem magnetic anisotropy, continued from the converged state, 2 runs (18 atoms, 32 k-points, spin-polarised): 61 s and 2.0 min (256-point k-mesh for the non-self-consistent bands) on 4 vCPUs (Intel Xeon).", "Together these used 14 vCPU-minutes."]}}